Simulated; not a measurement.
{"title": "F* + H* → HF(g), at two top atoms that face each other across a trough (Ge–F and Ge–H) on otherwise H-covered Si(110)", "sort": "recombinative desorption", "process": "epitaxy on Si from the vapour, or its doping, pretreatment or contamination", "equation": "F* + H* → HF(g)", "surface": "H-covered Si(110): unreconstructed. Each dangling bond bears H, except at the reacting site. The site is two top atoms that face each other across a trough (Ge and Ge), of which the first bears F and the second H. In the equation, * marks a group on the surface.", "series": [{"series": "recombinative desorption, as the reaction changes (crystal: Si; face: (110); cover of the other sites: H; site: two top atoms that face each other across a trough; site's atoms: Ge and Ge)", "what_changes": "the reaction", "here": "F* + H* → HF(g), at two top atoms that face each other across a trough (Ge–F and Ge–H)"}, {"series": "recombinative desorption, as the site changes (reaction: F* + H* → HF(g); crystal: Si; face: (110); cover of the other sites: H; site's atoms: Ge and Ge)", "what_changes": "the site", "here": "at two top atoms that face each other across a trough (Ge–F and Ge–H)"}, {"series": "recombinative desorption, as the site's atoms change (reaction: F* + H* → HF(g); crystal: Si; face: (110); cover of the other sites: H; site: two top atoms that face each other across a trough)", "what_changes": "the site's atoms", "here": "at two top atoms that face each other across a trough (Ge–F and Ge–H)"}], "method": {"slab": "The slab has 5 atomic layers, and was built at the bulk's r²SCAN+rVV10 lattice constants. Its lowest layer is held, as is the underside's ending of H. The top's reconstruction and cover were chosen, and weren't tested against others. For this record DFT relaxed all but the 24 held atoms of the slab's 84 (Ge₂Si₅₈H₂₃F), in a periodic cell of 11.53 by 10.87 Å at 90° (1.25 nm²) that is 25 Å high.", "dft": "Plane-wave PAW DFT in our DFT code, with a cutoff of 570 eV (around which the plane waves fade out), a 2×2 mesh of k-points shifted from Γ by 0.5 and 0.5 of a step, Gaussian smearing of 0.02 eV and a dipole correction. Each gas is one molecule in a box, at the same cutoff. Structures were converged on r²SCAN+rVV10's own forces, to 0.03 eV/Å unless a doubt says otherwise, by our optimiser, in which a learned potential only chooses the next point. Each energy is then a single point with a search for lower electronic states, magnetic ones included. The values in HSE06-D3(BJ), rev-vdW-DF2 and RPBE are such single points on r²SCAN+rVV10's structures, and not those methods' own minima or saddles. RPBE has no dispersion term, so can put a state that dispersion binds, as it does a large adsorbed molecule, far too high.", "search": "Paths were searched with the potential PET-MAD (PET-MAD-S 1.6, learned from r²SCAN without spin), with D3(BJ) added. From 1 choice of reacting atoms it relaxed 95 poses with the bonds half made, tried to climb from 1 of them to saddles, and drove the bonds from 10 other starts, and found 11 paths, repeats included. 2 of the lowest paths were then tried in DFT. The record gives one that runs downhill from the gas if there is one, and otherwise the lowest, preferring those without side reactions. Each saddle has a negative curvature in DFT, and was followed down on both sides. A lower path, or another reaction altogether, may exist.", "zero_point_terms": "They are harmonic, from the vibrations of 14 atoms at and around the reacting bonds, with all the others held. Each is for r²SCAN+rVV10's own states, and needn't suit a method whose value is between others."}, "known_errors": ["This sort of step missed our check against measurements. Against 6 measured barriers to the desorption of H₂ from Si, Ge and diamond, and of HCl and HBr from Ge, with zero-point terms added and the lowest of our mechanisms for each, r²SCAN+rVV10 was off by 0.33 eV on average (15% of their mean size), and too high in 4. On the same structures the error was 0.34 eV (15%) in HSE06-D3(BJ), 0.43 eV (19%) in rev-vdW-DF2, 0.49 eV (21%) in RPBE. Of 8 differences over 0.3 eV between those cases, r²SCAN+rVV10 had the right sign in 8, and was off by 0.63 eV (39%) on average. Most of the references rest on desorption peaks with an assumed prefactor, and are uncertain by about 15%. The largest misses, on diamond, are each for one mechanism. ", "In 94 random steps of this kind, a second search with two to four times the tries found a path more than 0.1 eV lower, or one with no barrier, in 6, where barriers averaged 1.0 eV. Six slower ones hadn't ended, and neither search can find a mechanism that wasn't among its routes.", "On our structures, mostly of non-metals, VASP's single points repeated 133 of r²SCAN+rVV10's barriers to 0.008 eV on average (1% of their mean size), and 159 reaction energies to 0.012 eV (1%). A finer k-mesh moved such values by under 0.01 eV on average (under 1%), and by 0.17 eV at most.", "Energies are electronic ones, extrapolated to no smearing, with no zero-point, thermal or entropy terms and no spin–orbit coupling. They hold for this slab and coverage, and the slab's size wasn't varied for this case."], "reacting_bonds": {"site_and_mechanism": "the two groups join and leave", "bonds_to_form": ["F83–H84"], "bonds_to_break": ["Ge8–H84"], "bonds_free_to_break_or_stay": ["Ge5–F83"]}, "outcome": "One saddle was found on the path. The path's largest rise is from the surface before the step to the products apart.", "values": [{"quantity": "barrier", "definition": "The energy of the saddle less that of the surface before the step.", "eV": {"r²SCAN+rVV10": 1.91, "HSE06-D3(BJ)": 1.86, "rev-vdW-DF2": 1.68, "RPBE": 1.65}, "agreement": "The slab's 3 methods with dispersion span 0.23 eV, or 12% of r²SCAN+rVV10's value.", "zero_point_term_to_add_eV": {"r²SCAN+rVV10": 0.0}}, {"quantity": "reverse barrier", "definition": "The energy of the saddle less that of the path's end.", "eV": {"r²SCAN+rVV10": 0.02, "HSE06-D3(BJ)": 0.05, "rev-vdW-DF2": -0.08, "RPBE": -0.01}, "agreement": "The slab's 3 methods with dispersion disagree on the sign, and span 0.13 eV.", "zero_point_term_to_add_eV": {"r²SCAN+rVV10": -0.01}}, {"quantity": "largest rise", "definition": "Each method's own largest rise from one state to a later one, between the reactants and the products, among the states that it calculated. In r²SCAN+rVV10 it's from the surface before the step to the products apart.", "eV": {"r²SCAN+rVV10": 2.11, "HSE06-D3(BJ)": 1.99, "rev-vdW-DF2": 1.98, "RPBE": 1.7}, "agreement": "The slab's 3 methods with dispersion span 0.13 eV, or 6% of r²SCAN+rVV10's value.", "zero_point_term_to_add_eV": {"r²SCAN+rVV10": -0.02}}, {"quantity": "reaction energy", "definition": "The energy of the products apart less that of the surface before the step. It's negative where the step releases energy. The surface after is the lowest of 3 relaxed forms.", "eV": {"r²SCAN+rVV10": 2.11, "HSE06-D3(BJ)": 1.99, "rev-vdW-DF2": 1.98, "RPBE": 1.7}, "agreement": "The slab's 3 methods with dispersion agree on the sign, and span 0.13 eV, or 6% of r²SCAN+rVV10's value. RPBE, without dispersion, has the same sign as r²SCAN+rVV10.", "zero_point_term_to_add_eV": {"r²SCAN+rVV10": -0.02}}, {"quantity": "reaction energy before anything leaves", "definition": "The energy of the path's end less that of the surface before the step.", "eV": {"r²SCAN+rVV10": 1.9, "HSE06-D3(BJ)": 1.81, "rev-vdW-DF2": 1.76, "RPBE": 1.66}, "agreement": "The slab's 3 methods with dispersion agree on the sign, and span 0.14 eV, or 7% of r²SCAN+rVV10's value. RPBE, without dispersion, has the same sign as r²SCAN+rVV10.", "zero_point_term_to_add_eV": {"r²SCAN+rVV10": 0.01}}, {"quantity": "desorption energy of what leaves", "definition": "The energy of the products apart less that of the path's end. It includes the surface's relaxation afterwards, and no barrier to it was searched for.", "eV": {"r²SCAN+rVV10": 0.21, "HSE06-D3(BJ)": 0.18, "rev-vdW-DF2": 0.22, "RPBE": 0.04}, "agreement": "The slab's 3 methods with dispersion agree on the sign, and span 0.04 eV, or 19% of r²SCAN+rVV10's value. RPBE, without dispersion, has the same sign as r²SCAN+rVV10.", "zero_point_term_to_add_eV": {"r²SCAN+rVV10": -0.03}}], "rate_constants": {"about": "log₁₀ of rates in s⁻¹ over one saddle at one site, by harmonic transition-state theory. Each takes its method's energies, and r²SCAN+rVV10's quantum vibrations of the atoms that the zero-point terms cover, with those under 50 cm⁻¹ raised to that. The spread is that of the methods with dispersion. It isn't the whole error, since tunnelling, other paths, anharmonic motion and the other atoms' entropy are left out. None is given where a barrier is too low for the theory, or from a molecule that the method binds by under 3kT. They haven't been checked against measurements, and aren't rates of growth or etching.", "tables": [{"of": "From the surface before the step over the saddle. The products lie above this saddle, so the whole step can be far slower.", "rates": [{"celsius": 400, "log10_per_second": {"r²SCAN+rVV10": -0.4, "HSE06-D3(BJ)": 0.0, "rev-vdW-DF2": 1.3, "RPBE": 1.6}, "spread_in_decades": 1.7}, {"celsius": 600, "log10_per_second": {"r²SCAN+rVV10": 3.0, "HSE06-D3(BJ)": 3.3, "rev-vdW-DF2": 4.3, "RPBE": 4.5}, "spread_in_decades": 1.3}, {"celsius": 800, "log10_per_second": {"r²SCAN+rVV10": 5.1, "HSE06-D3(BJ)": 5.3, "rev-vdW-DF2": 6.2, "RPBE": 6.3}, "spread_in_decades": 1.1}, {"celsius": 1000, "log10_per_second": {"r²SCAN+rVV10": 6.5, "HSE06-D3(BJ)": 6.7, "rev-vdW-DF2": 7.4, "RPBE": 7.6}, "spread_in_decades": 0.9}]}]}, "states": {"about": "All of these are r²SCAN+rVV10's, unless a key names another method. An atom's number is its place in the cell, and a bonded neighbour is any atom within about 1.3 times the sum of the covalent radii, which at a saddle can be a mere contact. Energies count from the surface before the step, with any arriving gas far away. An imaginary wavenumber is from DFT's curvature along a direction that the optimiser's model gave, so its size is a lower limit. Stiff vibrations are the harmonic ones above 1300 cm⁻¹, of the atoms around the reacting bonds alone. Bader's charges are left out where their basins were doubtful, and on a slab with covalent bonds between like atoms, where their signs can mislead. Löwdin's are on another scale, and are too positive by the electrons that their orbitals miss, as their mean shows. Atoms' moments are Hirshfeld's. A slab's gap and edges are those of the whole thin slab at its k-points, surface states and underside included, so they aren't the material's own. Those points omit Γ, so they can overstate even the slab's gap, and serve only to compare states. Where a molecule has no bound empty level, its LUMO is a state of its box. The dipole is the whole cell's, and is positive where its positive end is on top.", "in_order": [{"state": "the surface before the step", "is": "a minimum", "energy_eV": 0.0, "lengths_Å": {"F83–H84": 2.9, "Ge8–H84": 1.53, "Ge5–F83": 1.77}, "stiff_vibrations_per_cm": [2081, 2152, 2153, 2160, 2164], "bonded_neighbours_Å": {"Ge5": "F83 1.77, Si2 2.38, Si3 2.38, Si17 2.39", "Ge8": "H84 1.53, Si11 2.38, Si10 2.38, Si20 2.39", "F83": "Ge5 1.77", "H84": "Ge8 1.53"}, "loewdin_charges_e": {"Ge5": 0.52, "Ge8": 0.02, "F83": -0.5, "H84": 0.0, "mean of all atoms": 0.04}, "gap_eV": {"r²SCAN+rVV10": 2.06, "HSE06-D3(BJ)": 2.5}, "band_edges_from_the_vacuum_eV": {"r²SCAN+rVV10": {"highest_filled": -5.52, "lowest_empty": -3.46}, "HSE06-D3(BJ)": {"highest_filled": -5.75, "lowest_empty": -3.26}}, "dipole_e_Å": -0.16}, {"state": "the path's start", "is": "a minimum", "energy_eV": 0.0, "lengths_Å": {"F83–H84": 2.9, "Ge8–H84": 1.53, "Ge5–F83": 1.77}}, {"state": "the saddle", "is": "a saddle", "energy_eV": 1.91, "lengths_Å": {"F83–H84": 0.95, "Ge8–H84": 2.35, "Ge5–F83": 2.94}, "angles_deg": {"Ge8–H84–F83": 169, "Ge5–F83–H84": 101}, "imaginary_wavenumber_per_cm": 98, "stiff_vibrations_per_cm": [2151, 2151, 2161, 2165, 3365], "bonded_neighbours_Å": {"Ge5": "Si2 2.36, Si3 2.37, Si17 2.37", "Ge8": "Si11 2.37, Si10 2.38, Si20 2.38", "F83": "H84 0.95", "H84": "F83 0.95"}, "loewdin_charges_e": {"Ge5": 0.04, "Ge8": -0.16, "F83": -0.45, "H84": 0.43, "mean of all atoms": 0.04}, "moments_muB": {"cell": 0.0, "Ge5": -0.4, "Ge8": 0.35}, "gap_eV": {"r²SCAN+rVV10": 0.37, "HSE06-D3(BJ)": 0.58}, "dipole_e_Å": -0.21}, {"state": "the path's end", "is": "a minimum", "energy_eV": 1.9, "lengths_Å": {"F83–H84": 0.94, "Ge8–H84": 2.48, "Ge5–F83": 3.27}, "stiff_vibrations_per_cm": [2153, 2155, 2158, 2163, 3644], "bonded_neighbours_Å": {"Ge5": "Si2 2.37, Si3 2.37, Si17 2.37", "Ge8": "Si11 2.37, Si10 2.37, Si20 2.37", "F83": "H84 0.94", "H84": "F83 0.94"}, "loewdin_charges_e": {"Ge5": -0.02, "Ge8": -0.11, "F83": -0.46, "H84": 0.45, "mean of all atoms": 0.04}, "moments_muB": {"cell": 0.0, "Ge5": -0.5, "Ge8": 0.45}, "gap_eV": {"r²SCAN+rVV10": 0.66, "HSE06-D3(BJ)": 0.98}, "dipole_e_Å": -0.25}, {"state": "the surface after the step", "is": "a minimum", "stiff_vibrations_per_cm": [2149, 2150, 2154, 2159], "bonded_neighbours_Å": {"Ge5": "Si2 2.37, Si3 2.37, Si17 2.37", "Ge8": "Si11 2.37, Si10 2.37, Si20 2.37"}, "loewdin_charges_e": {"Ge5": -0.06, "Ge8": -0.06, "mean of all atoms": 0.04}, "moments_muB": {"cell": 0.0, "Ge8": -0.53, "Ge5": 0.53}, "gap_eV": {"r²SCAN+rVV10": 1.02, "HSE06-D3(BJ)": 1.39}, "band_edges_from_the_vacuum_eV": {"r²SCAN+rVV10": {"highest_filled": -5.06, "lowest_empty": -4.04}, "HSE06-D3(BJ)": {"highest_filled": -5.23, "lowest_empty": -3.83}}, "dipole_e_Å": -0.03}, {"state": "the leaving gas", "is": "a molecule of HF", "lengths_Å": {"F83–H84": 0.92}, "stiff_vibrations_per_cm": [4093], "bonded_neighbours_Å": {"F83": "H84 0.92", "H84": "F83 0.92"}, "loewdin_charges_e": {"F83": -0.46, "H84": 0.53, "mean of all atoms": 0.04}, "homo_lumo_gap_eV": {"r²SCAN+rVV10": 9.74, "HSE06-D3(BJ)": 10.74}}]}, "structures": {"about": "Positions in Å of the reacting groups and the atoms that hold them, with the vacuum along +z. The slab is periodic in its plane, so two bonded atoms may be printed a cell apart. The minima and saddles are r²SCAN+rVV10's.", "the path's start": "Si2 3.79 1.33 14.90; Si3 7.74 1.33 14.90; Ge5 5.77 2.66 14.83; Ge8 3.84 6.80 14.92; Si10 1.89 8.16 14.89; Si11 5.79 8.16 14.90; Si17 5.77 4.10 12.93; Si20 3.84 5.43 12.97; F83 5.76 3.74 16.24; H84 3.84 5.90 16.16", "the saddle": "Si2 3.80 1.35 14.91; Si3 7.73 1.35 14.90; Ge5 5.76 2.66 14.81; Ge8 3.85 6.77 14.93; Si10 1.91 8.14 14.90; Si11 5.78 8.15 14.90; Si17 5.77 4.11 12.94; Si20 3.84 5.43 12.96; F83 4.70 4.34 16.97; H84 4.38 5.08 16.47", "the path's end": "Si2 3.81 1.36 14.91; Si3 7.72 1.36 14.90; Ge5 5.76 2.70 14.87; Ge8 3.85 6.83 14.86; Si10 1.89 8.16 14.90; Si11 5.80 8.16 14.90; Si17 5.77 4.09 12.95; Si20 3.84 5.42 12.95; F83 4.40 4.47 17.26; H84 4.19 5.14 16.64"}, "run_times": ["relaxations with the learned potential PET-MAD and D3(BJ) (84 atoms): 19 s on 8 vCPUs (AMD EPYC).", "search for the step's paths with the learned potential PET-MAD and D3(BJ) (84 atoms): 631 s on 16 vCPUs (AMD EPYC).", "r²SCAN+rVV10 relaxation in our DFT code, with the learned potential PET-MAD choosing the steps, 6 runs (82 to 84 atoms): 109 to 629 s each on 16 vCPUs (AMD EPYC, Intel Xeon).", "r²SCAN+rVV10 single point in our DFT code, with a search for lower electronic states, 10 runs (82 to 84 atoms): 99 to 591 s each on 16 vCPUs (AMD EPYC, Intel Xeon).", "r²SCAN+rVV10 search for saddles and their ends in our DFT code, with the learned potential PET-MAD choosing the steps (84 atoms): 6,388 s on 16 vCPUs (AMD EPYC).", "r²SCAN+rVV10 relaxation of a molecule in our DFT code, with the learned potential PET-MAD choosing the steps (2 atoms): 22 s on 8 vCPUs (Intel Xeon).", "r²SCAN+rVV10 single point of a molecule in our DFT code, with a search for lower electronic states (2 atoms): 27 s on 8 vCPUs (Intel Xeon).", "rev-vdW-DF2 single point of a molecule in our DFT code, with a search for lower electronic states (2 atoms): 11 s on 8 vCPUs (AMD EPYC).", "RPBE single point of a molecule in our DFT code, with a search for lower electronic states (2 atoms): 7 s on 8 vCPUs (AMD EPYC).", "HSE06-D3(BJ) single point of a molecule in our DFT code, with a search for lower electronic states (2 atoms): 12 s on 8 vCPUs (AMD EPYC).", "rev-vdW-DF2 single point in our DFT code, with a search for lower electronic states (84 atoms): 47 s on 16 vCPUs (AMD EPYC).", "RPBE single point in our DFT code, with a search for lower electronic states (84 atoms): 30 s on 16 vCPUs (AMD EPYC).", "HSE06-D3(BJ) single point in our DFT code, with a search for lower electronic states (84 atoms): 16 s on one H100.", "rev-vdW-DF2 single points on 3 structures in our DFT code, with a search for lower electronic states (84 atoms): 404 s on 16 vCPUs (AMD EPYC).", "RPBE single points on 3 structures in our DFT code, with a search for lower electronic states (84 atoms): 339 s on 16 vCPUs (AMD EPYC).", "HSE06-D3(BJ) single points on 3 structures in our DFT code, with a search for lower electronic states (84 atoms): 48 s on one H100.", "r²SCAN+rVV10 force constants by finite differences in our DFT code, 4 runs (82 to 84 atoms): 688 to 3,598 s each on 16 vCPUs (AMD EPYC, Intel Xeon).", "r²SCAN+rVV10 force constants by finite differences in our DFT code (2 atoms): 29 s on 8 vCPUs (AMD EPYC)."]}